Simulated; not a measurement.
{"fragment": "SiI3CH3", "formula": "SiCH3I3", "face": "C54-TiSi₂(111)", "about": "Part of a network of reactions for the thermal atomic layer deposition of TiSi2 on itself. The slab was cut from the crystal at rev-vdW-DF2's lattice (a = 4.805, b = 8.267, c = 8.541 Å), and is 6.9 Å thick, with its lowest 42% of atoms held and Si outermost. In rev-vdW-DF2 it had the lowest surface energy of 26 endings of 9 low-index faces that aren't polar, each in its smallest cell, at chemical potentials midway between those of the film's equilibria with its two neighbouring solids. In rev-vdW-DF2's tests of this slab with Cl, CO and an adatom, a finer k-mesh than the energies' moved an energy of adsorption by up to 0.01 eV (1.1%), a wider cell (where the site was the same) by 0.006 eV (0.5%), and more held layers by 0.04 eV (3.5%), where the percentages are of those energies' mean size. The film is taken to be this form of the crystal, though it may grow in another, or be amorphous.", "method": "Plane-wave PAW DFT. rev-vdW-DF2 made the structures and vibrations, from starts that learned potentials proposed, and r²SCAN+rVV10, optB88-vdW and RPBE are single points on those structures. optB88-vdW is close kin to rev-vdW-DF2, so their agreement shows little, and RPBE has no dispersion, so it binds large fragments too weakly. A star marks what is adsorbed. Each fragment is alone in its cell on a clean face, where a film that grows is crowded and rough. Energies are electronic, with no zero-point energy unless they say so. The slab is Ti24Si48, with its lowest 30 atoms held, in a cell of 1.36 nm² by 27.5 Å, with a dipole correction. Its k-mesh is 2×2 shifted for structures and 3×3 for energies, which are extrapolated from a Gaussian smearing of 0.2 eV. Each energy had a search for lower electronic states. rev-vdW-DF2's also tested for a magnet, and the other methods have spin only where it found one. Free molecules and solids were relaxed in rev-vdW-DF2 too, in cells and meshes of their own, and each method has one cutoff for them and the slab. Atoms count as bonded within 1.22 times the sum of their covalent radii plus 0.1 Å, and hollows of different stacking aren't told apart. Wavenumbers are with the slab held still, so by the reduced mass the stretch of a bond to one of its atoms is too low, by up to about half where that atom is much the lighter.", "search": "The learned potential PET-MAD relaxed 112 starts, which were made by bringing the free molecule down onto the face, so a form that lies behind a barrier isn't among them. It then tried 96 changes to the lowest. Another learned potential relaxed 144 more starts. DFT relaxed 5 of the proposed structures.", "known_errors": ["Against 9 binding energies of H, O and small molecules on Ru, Rh and Ir, derived from measurements, the mean absolute error was 0.33 eV (29% of the mean size) in rev-vdW-DF2, 0.49 (43%) in r²SCAN+rVV10, 0.33 (29%) in optB88-vdW and 0.29 (25%) in RPBE. In rev-vdW-DF2, all of them were too strong. RPBE's error is mostly that of NH₃ and two alkanes, which it binds too weakly or not at all. In rev-vdW-DF2, 7 differences between them of over 0.2 eV (0.61 on average) were 25% off, and 100% had the right sign. So rev-vdW-DF2 missed our pass mark (0.2 eV and 25%, with differences under 50% off and 85% right in sign). Trends between faces are barely tested. No measured case had a halogen, a precursor or a large ligand, or was on Mo or a compound.", "A random 75 early fragments were searched again, about three times as hard and from another seed. In rev-vdW-DF2 that found a state over 0.1 eV lower (3% of a mean formation energy) in 6 of them, by at most 0.8 eV. The larger ones among them had had about 50 to 65 starts on PET-MAD, where later ones have 112."], "adsorption_energy_eV": {"reaction": "SiI3CH3(g) → SiI3CH3*", "rev-vdW-DF2": -0.68, "r²SCAN+rVV10": -0.66, "optB88-vdW": -0.77, "RPBE": 0.43, "range": "1.20 eV, 189% of their mean size (0.11 eV without RPBE)", "signs": "differ, but only by RPBE's"}, "formation_energy_eV": {"reaction": "CH4(g) + SiH4(g) + 3 HI(g) → SiI3CH3* + 4 H2(g)", "rev-vdW-DF2": -2.64, "r²SCAN+rVV10": -2.7, "optB88-vdW": -2.78, "RPBE": -1.16, "range": "1.62 eV, 70% of their mean size (0.14 eV without RPBE)", "signs": "agree"}, "desorption": {"about": "Whole, by detailed balance with an ideal gas, assuming that every collision sticks with no barrier, on 15 sites a nm². It may react sooner. The adsorbate's atoms vibrate harmonically on a rigid slab, with imaginary modes and those under 50 cm⁻¹ raised to that, which understates the entropy of what is loosely bound.", "°C": [200, 300, 400], "rev-vdW-DF2_zero_point_change_on_adsorbing_eV": 0.01, "free_energy_of_adsorption_at_10_Pa_eV": {"rev-vdW-DF2": [0.67, 0.93, 1.2], "r²SCAN+rVV10": [0.69, 0.95, 1.22], "optB88-vdW": [0.58, 0.85, 1.11]}, "log10_rate_constant_per_s": {"rev-vdW-DF2": [10.7, 11.8, 12.5], "r²SCAN+rVV10": [10.9, 11.9, 12.6], "optB88-vdW": [9.8, 11.0, 11.8], "range": [1.1, 0.9, 0.8]}, "unbound_at_this_structure_or_too_weakly_bound_for_a_rate_in": ["RPBE"]}, "in_rev-vdW-DF2": {"bonded": "I to 1 Ti", "bonds_to_the_slab_Å": {"I7–Ti(s)": [3.17]}, "own_bonds_Å": {"C1–H2": 1.1, "C1–H3": 1.1, "C1–H4": 1.1, "C1–Si5": 1.87, "Si5–I6": 2.46, "Si5–I7": 2.53, "Si5–I8": 2.46}, "bader_charge_e": -0.01, "bader_charges_e": {"C1": -0.72, "H2": 0.04, "H3": 0.04, "H4": 0.04, "Si5": 1.91, "I6": -0.46, "I7": -0.39, "I8": -0.46}, "work_function_eV": {"clean": 4.68, "with_it": 3.95}, "d_band_centre_of_the_bonded_atoms_when_clean_eV": 1.13, "largest_move_of_a_slab_atom_Å": 0.12, "wavenumbers_cm-1": "11 18 24 30 33 44 71 72 108 141 148 171 220 337 372 693 768 781 1227 1393 1394 2948 3036 3039", "poses_and_their_eV_above_it_on_the_structures_mesh": [["I to 1 Ti", 0.0], ["I to 1 Ti", 0.02], ["no bond to the slab", 0.04]], "structure_Å": "C1 0.00 0.00 5.41; H2 1.03 0.29 5.65; H3 -0.12 -1.08 5.57; H4 -0.69 0.54 6.07; Si5 -0.38 0.42 3.63; I6 -2.66 -0.27 3.02; I7 1.26 -0.83 2.17; I8 -0.11 2.84 3.25; Ti(s) 0.56 -0.43 -0.89"}, "run_times": ["a search for a fragment's poses with the learned potential PET-MAD (80 atoms): 582 s on 16 vCPUs (AMD EPYC).", "relaxations with a learned potential, and not DFT (80 atoms): 13 s on one shared H100.", "rev-vdW-DF2 relaxation of a slab, 6 runs (72 to 80 atoms): 25 to 276 s each on 16 vCPUs (AMD EPYC).", "rev-vdW-DF2 single point on a slab, with a search for lower electronic states, 3 runs (72 to 80 atoms): 23 to 352 s each on 16 vCPUs (AMD EPYC).", "r²SCAN+rVV10 single point on a slab, with a search for lower electronic states, 2 runs (72 to 80 atoms): 147 to 219 s each on 16 vCPUs (AMD EPYC).", "optB88-vdW single point on a slab, with a search for lower electronic states, 2 runs (72 to 80 atoms): 52 to 87 s each on 16 vCPUs (AMD EPYC).", "RPBE single point on a slab, with a search for lower electronic states, 2 runs (72 to 80 atoms): 43 to 55 s each on 16 vCPUs (AMD EPYC).", "rev-vdW-DF2 force constants of an adsorbate by finite differences in the DFT code, 2 runs (80 atoms): 298 to 403 s each on 16 vCPUs (AMD EPYC)."]}